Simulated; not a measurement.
{"fragment": "RhCl", "formula": "RhCl", "covered_by": "I*, 4 in the cell, or 4.0 a nm²", "face": "Rh(111)", "about": "Part of a network of reactions for the thermal atomic layer deposition of Rh on itself. The slab was cut from the crystal at rev-vdW-DF2's lattice (a = 3.811 Å), and is 6.6 Å thick, with its lowest 50% of atoms held. In rev-vdW-DF2's tests of this slab with Cl, CO and an adatom, a finer k-mesh than the energies' moved an energy of adsorption by up to 0.01 eV (0.6%), a wider cell (where the site was the same) by 0.04 eV (2.1%), and more held layers by 0.06 eV (3.0%), where the percentages are of those energies' mean size. The clean slab has no moment in rev-vdW-DF2, but r²SCAN+rVV10 has a magnetic state that is 3 meV an atom lower, which isn't used.", "method": "Plane-wave PAW DFT in our DFT code. rev-vdW-DF2 made the structures and vibrations, from starts that learned potentials proposed, and r²SCAN+rVV10, optB88-vdW and RPBE are single points on those structures. optB88-vdW is close kin to rev-vdW-DF2, so their agreement shows little. RPBE has no dispersion, so it binds large fragments too weakly, to the slab and to each other. A star marks what is adsorbed. Energies are electronic, with no zero-point energy unless they say so. PET-MAD ran with D3 dispersion. The slab is Rh64, with its lowest 32 atoms held, in a cell of 1.01 nm² by 22.5 Å, with a dipole correction. Its k-mesh is 2×2 shifted for structures and 3×3 shifted for energies, which are extrapolated from a Gaussian smearing of 0.2 eV. Each energy had a search for lower electronic states. rev-vdW-DF2's also tested for a magnet, and the other methods have spin only where it found one. In a bond or a structure the slab's atoms are marked (s) and the layer's (l), and z is from the slab's highest atom under the layer alone. Atoms count as bonded within 1.22 times the sum of their covalent radii plus 0.1 Å, and hollows of different stacking aren't told apart. Wavenumbers are with the slab held still, so by the reduced mass the stretch of a bond to one of its atoms is too low, by up to about half where that atom is much the lighter. The layer is held still too, so the stretch of a heavy atom's bond to one of its light atoms can be several times too low. The layer's copies are spectators, and whatever the equation names is added to them. Every structure has that same count, which stay whole on the slab but are arranged anew, and its energy is taken against the layer alone, as its own search arranged it, which needn't be the lowest way. What is added can squeeze the spectators into the rest of a small cell, which can cost more than on a wide face at this coverage. Only a metal atom that is added, bare or in a complex, may bond to spectators, and not if one of its ligands is their like. Any other bond to one counts as another species, and so as another step. Whether such a layer would form, or last at a process's temperature, isn't tested here.", "the_layer_alone_in_rev-vdW-DF2": {"copies_by_their_bonds": {"I to 3 Rh": 4}}, "known_errors": ["Against 9 binding energies of H, O and small molecules on Ru, Rh and Ir, derived from measurements, the mean absolute error was 0.33 eV (29% of the mean size) in rev-vdW-DF2, 0.49 (43%) in r²SCAN+rVV10, 0.33 (29%) in optB88-vdW and 0.29 (25%) in RPBE. In rev-vdW-DF2, all of them were too strong. RPBE's error is mostly that of NH₃ and two alkanes, which it binds too weakly or not at all. In rev-vdW-DF2, 7 differences between them of over 0.2 eV (0.61 on average) were 25% off, and 100% had the right sign. So rev-vdW-DF2 missed our pass mark (0.2 eV and 25%, with differences under 50% off and 85% right in sign). Trends between faces are barely tested. No measured case had a halogen, a precursor or a large ligand, or was on Mo or a compound.", "In all 26 whole reactions that were checked against tabulated enthalpies (of metal halides, carbonyls and RuO₄), all four methods put the way from the gaseous precursor to the film too far uphill, by a mean 1.6 to 1.9 eV a molecule (47% to 57% of the mean size). Their spread doesn't show this error, and how it's shared among the steps is unknown.", "That check is of clean faces. Among spectators only two values were checked, water's binding among O on Ru and CO's barrier to burning among O on Rh (with 0.44 of a layer, against the measured 0.5), and the mean absolute error was 0.18 eV (20% of the mean size) in rev-vdW-DF2, 0.33 (37%) in r²SCAN+rVV10, 0.18 (21%) in optB88-vdW and 0.27 (30%) in RPBE. These are too few for a pass.", "A lower arrangement may exist. A fragment that is no step's reactant has seldom had such a start.", "Of 161 random states and tops on covered faces, a search twice as long from another seed found one lower by over 0.1 eV for 29 (18%), by 1.12 eV at most, and only a higher one for 25. It found one for 1 of the 2 that had none.", "In 14 random cases with no spin in the narrower cells, VASP's r²SCAN+rVV10 gave the saddles' heights over their two ends within 0.008 eV of this program's on average (1.0% of their mean size), and 0.04 eV at worst."], "search": "The learned potential PET-MAD relaxed 56 starts, and then 32 changes to the lowest. Another learned potential relaxed the lowest again. DFT relaxed 5 of the proposed structures.", "reaction": "Rh(solid) + HCl(g) → RhCl* + 0.5 H2(g)", "its_energy_eV": {"covered": {"rev-vdW-DF2": 0.04, "r²SCAN+rVV10": -0.05, "optB88-vdW": -0.05, "RPBE": 0.58, "range": "0.63 eV, 350% of their mean size (0.09 eV without RPBE)", "signs": "differ"}, "clean": {"rev-vdW-DF2": 0.24, "r²SCAN+rVV10": 0.11, "optB88-vdW": 0.12, "RPBE": 0.54}}, "rise_from_the_clean_face_eV": {"rev-vdW-DF2": -0.2, "r²SCAN+rVV10": -0.16, "optB88-vdW": -0.18, "RPBE": 0.04, "range": "0.24 eV, 166% of their mean size (0.04 eV without RPBE)", "signs": "differ, but only by RPBE's"}, "in_rev-vdW-DF2": {"bonded": "Rh to 3 Rh; Cl to 1 Rh; Rh to a spectator's I (×2)", "bonded_on_the_clean_face": "Rh to 3 Rh; Cl to 1 Rh", "bonds_to_the_slab_Å": {"Rh1–Rh(s)": [2.56, 2.62, 2.73], "Cl2–Rh(s)": [2.43]}, "own_bonds_Å": {"Rh1–Cl2": 2.36}, "bader_charge_e": -0.31, "bader_charges_e": {"Rh1": 0.12, "Cl2": -0.43}, "work_function_eV": {"the_layer_alone": 4.45, "with_it": 4.58}, "wavenumbers_cm-1": "88 99 122 162 180 249", "to_the_nearest_spectators_Å": ["Rh1–I(l) 2.65", "Rh1–I(l) 2.75", "Cl2–I(l) 3.65"], "structure_Å": "Rh1 0.00 0.00 2.09; Cl2 0.01 2.34 2.42; Rh(s) 0.07 -1.76 -0.01; Rh(s) -1.32 0.56 -0.03; Rh(s) 1.38 0.58 -0.07; Rh(s) 0.04 2.88 0.05; I(l) -1.35 -2.28 2.25; I(l) 2.72 -0.36 2.24; I(l) 0.05 5.98 2.18"}, "run_times": ["a search for a fragment's layers with the learned potential PET-MAD (74 atoms): 710 s on 16 vCPUs (AMD EPYC).", "anneals by molecular dynamics, and relaxations with a learned potential, and not DFT (68 atoms): 116 s on one shared H100.", "relaxations with a learned potential, and not DFT, 2 runs (68 to 70 atoms): 1 s each on one shared H100.", "rev-vdW-DF2 relaxation of a slab in our DFT code, 9 runs (68 to 70 atoms): 39 to 297 s each on 16 vCPUs (AMD EPYC, Intel Xeon).", "rev-vdW-DF2 single point on a slab in our DFT code, with a search for lower electronic states, 3 runs (68 to 70 atoms): 21 to 336 s each on 16 vCPUs (AMD EPYC).", "a search for a fragment's poses with the learned potential PET-MAD (66 atoms): 78 s on 16 vCPUs (AMD EPYC).", "a search for a fragment's poses among spectators with the learned potential PET-MAD (70 atoms): 179 s on 16 vCPUs (Intel Xeon).", "r²SCAN+rVV10 single point on a slab in our DFT code, with a search for lower electronic states, 2 runs (68 to 70 atoms): 128 to 145 s each on 16 vCPUs (AMD EPYC).", "optB88-vdW single point on a slab in our DFT code, with a search for lower electronic states, 2 runs (68 to 70 atoms): 39 to 70 s each on 16 vCPUs (AMD EPYC).", "RPBE single point on a slab in our DFT code, with a search for lower electronic states, 2 runs (68 to 70 atoms): 33 to 49 s each on 16 vCPUs (AMD EPYC).", "rev-vdW-DF2 force constants of an adsorbate by finite differences in our DFT code (70 atoms): 468 s on 16 vCPUs (Intel Xeon)."]}